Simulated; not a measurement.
{"material": "I4₁md NbAs(001) on Fm-3m Pt(111)", "family": "joints between two conductors", "design": {"substrate": "Pt", "film": "NbAs", "fit": 1}, "method": "One abrupt interface between two stoichiometric slabs in vacuum, at 0 K, with the film strained to the substrate. Indices are on the axes of each space group's standard setting. Each crystal was relaxed beforehand in r²SCAN+rVV10 in VASP. The learned potential PET-MAD ranked its faces and endings, and with D3 chose the arrangement, and but for magnetic metals and some other magnets set the film's thinning and inner displacements and each slab's far face, which DFT holds as they are. On earlier builds of our DFT code (PAW, 480 eV, dipole correction), r²SCAN+rVV10 first relaxed up to 6 Å on each side of the interface, and the same atoms of each slab alone, for up to three pairs of endings. The reported pair is the one that then had the highest work of separation less the cost of its two cuts, which is the potential's less what the bare slabs gain in DFT. The (001) of NbAs is cut with its metal outermost. Wherever its bare slab's outer plane isn't yet wholly of As, the method starts that slab again with its outer bilayer slid and turned over, so that each Nb lies over an atom of As in the next bilayer, and each As over one of Nb. The film is then joined to the substrate again. PET-MAD, with D3, tries 48 placings of the two relaxed slabs as rigid bodies, and r²SCAN+rVV10 relaxes the best. That cell ends 0.92 J/m² above the first, so the first is reported. In the reported joined cell, NbAs's outer plane is still wholly of Nb. The other bare slab is the search's own, and may not be its lowest.", "check_against_measurements": {"summary": "The works were compared with published values for 30 pairs. The 6 pairs of solid elements, whose values rest on estimated surface energies, were 0.27 J/m² off (root mean square), but the 24 of a metal on a carbide, nitride or boride, mostly measured as liquid drops and then raised by 28% (the median by which the solid metals' calculated surface energies exceed their liquids' measured surface tensions), were 1.3 J/m² too high on average, and their differences hardly beat predicting none (1.15 against 1.26 J/m²). The work functions of 41 faces, nearly all of elements, were 0.31 eV off, and 0.11 eV too low on average. Works between other compounds, and the distance, are unchecked. About a fifth of the library was added after this comparison: most of its magnets, ordered alloys and semimetals, every crystal of over 24 atoms, and those with Pr, Nd or a noble gas.", "properties": {"work of separation": {"bar": "missed, with an error in a change of 1.18 J/m², against a bar of 0.45 and 1.44 for predicting no change", "least_change_taken_as_resolved": "1.45 J/m²"}, "contact potential": {"bar": "missed, with an error in a change of 0.41 eV, against a bar of 0.30 and 0.82 for predicting no change", "least_change_taken_as_resolved": "0.45 eV"}}}, "warnings": ["Nothing tests how far the two crystals would react in time, or whether this interface could be grown. Other faces, endings or oxygen contents can give very different values."], "caution": "Some of these results are doubtful; see the notes after them.", "substrate": {"formula": "Pt", "space_group": "Fm-3m", "lattice_lengths_A": [3.935, 3.935, 3.935], "face": "(111)", "cells_in_the_ending": 1, "outer_planes_before_relaxing": "Pt, Pt at 2.3 Å", "bare_work_function_eV": 5.85}, "film": {"formula": "NbAs", "space_group": "I4_1md", "lattice_lengths_A": [3.454, 3.454, 11.718], "face": "(001)", "cells_in_the_ending": 1, "outer_planes_before_relaxing": "Nb, As at 1.0 Å, Nb at 2.9 Å", "on_the_relaxed_bare_face": "each element's outermost atom lies at a depth of 0.0 Å for As and 1.0 Å for Nb", "note": "The lattice lengths are the unstrained crystal's, and the bare levels the strained film's.", "bare_work_function_eV": 4.49}, "fit": "5 cells of NbAs(001) on 9 of Pt(111), with [1-10] along [1-21], in 60.4 Å² and 94 atoms; the film is strained by +2.6% and −1.3% in the plane and −0.4% along its normal", "values": {"work_of_separation_J_per_m2": 3.52, "shortest_distance_across_A": 2.58, "contact_potential_eV": -1.37}, "standard_errors": {}, "definitions": {"work_of_separation_J_per_m2": "The energy to part the interface into two relaxed slabs, with the film still strained.", "shortest_distance_across_A": "The shortest distance between an atom of the substrate and one of the film.", "contact_potential_eV": "The film's work function less the substrate's, on the bare faces that join."}, "search": ["the learned potential PET-MAD, with D3's dispersion, relaxed 32 placings, and has a work of separation of 5.48 J/m² for this one, against its own bare slabs", "NbAs ends, before relaxing and in one cell of its face, in Nb, As at 1.0 Å, Nb at 2.9 Å"], "other_endings": [], "bonding": "shortest distance across 2.58 Å (Nb–Pt, the film's atom first); contacts within 1.17 times their covalent radii and 0.7 Å of both atoms' shortest: Nb–Pt 24.9 per nm² at 2.58–3.11 Å", "structure": {"cell_A": [[0.0, 4.82, 0.0], [-12.522, -2.41, 0.0], [0.0, 0.0, 38.4]], "symbols": "Pt Pt Pt Pt Pt Pt Pt Pt Pt Pt Pt Pt Pt Pt Pt Pt Pt Pt Pt Pt Pt Pt Pt Pt Pt Pt Pt Pt Pt Pt Pt Pt Pt Pt Pt Pt Pt Pt Pt Pt Pt Pt Pt Pt Pt Pt Pt Pt Pt Pt Pt Pt Pt Pt As Nb As Nb As Nb As Nb As Nb As Nb As Nb As Nb As Nb As Nb As Nb As Nb As Nb As Nb As Nb As Nb As Nb As Nb As Nb As Nb", "substrate_atoms": 54, "positions_from_the_learned_potential_A": [[-9.74, 0.81, 7.57], [-11.13, 1.61, 9.86], [-8.35, 0.0, 12.11], [-9.74, 0.8, 14.36], [-11.13, 1.58, 16.65], [-11.05, -0.02, 19.02], [-6.96, 0.81, 7.57], [-8.35, 1.61, 9.86], [-5.57, -0.0, 12.11], [-6.95, 0.8, 14.38], [-8.35, 1.59, 16.65], [-8.3, -0.07, 19.03], [-8.35, -1.6, 7.57], [-9.74, -0.8, 9.86], [-6.96, 2.41, 12.11], [-8.35, 3.21, 14.36], [-9.72, -0.81, 16.64], [-9.76, 2.4, 18.98], [-4.17, 0.81, 7.57], [-5.56, 1.61, 9.86], [-2.78, 0.0, 12.11], [-4.17, 0.8, 14.36], [-5.54, 1.59, 16.65], [-5.58, -0.06, 19.02], [-5.56, 3.22, 7.57], [-6.96, -0.8, 9.86], [-4.17, 2.41, 12.11], [-5.55, 3.21, 14.36], [-6.94, -0.83, 16.63], [-6.94, 2.33, 18.96], [-1.39, 0.81, 7.57], [-2.78, 1.61, 9.86], [-0.0, 0.0, 12.11], [-1.39, 0.79, 14.37], [-2.75, 1.59, 16.65], [-2.84, -0.0, 19.03], [-2.78, 3.22, 7.57], [-4.17, -0.8, 9.86], [-1.39, 2.41, 12.11], [-2.78, 3.21, 14.36], [-4.16, 4.01, 16.64], [-4.12, 2.4, 18.98], [-11.13, -1.6, 7.57], [-12.52, -0.8, 9.86], [-9.74, 2.41, 12.11], [-11.13, -1.61, 14.36], [-12.5, -0.85, 16.65], [-0.05, 4.67, 19.02], [-12.52, 0.81, 7.57], [-1.39, 4.02, 9.86], [-11.13, 0.0, 12.11], [-12.52, 0.79, 14.37], [-1.39, 3.97, 16.65], [-1.3, 2.26, 19.02], [-0.68, 2.36, 30.83], [-0.68, -0.04, 29.91], [-11.95, -1.26, 27.92], [-1.93, 1.15, 26.95], [-0.68, -0.05, 25.01], [-0.68, 2.37, 24.06], [-11.96, 1.18, 22.13], [-1.9, 3.6, 21.14], [-5.69, 2.36, 30.83], [-5.69, -0.04, 29.91], [-4.44, 1.15, 27.92], [-6.94, 1.15, 26.95], [-5.69, -0.05, 25.0], [-5.69, 2.36, 24.06], [-4.41, 3.5, 22.12], [-6.91, -1.16, 21.16], [-3.19, -0.05, 30.83], [-3.19, 2.37, 29.91], [-1.93, 3.56, 27.92], [-4.44, 3.56, 26.95], [-3.19, 2.36, 25.01], [-3.19, -0.05, 24.05], [-1.95, 1.19, 22.12], [-4.46, 1.08, 21.17], [-10.7, 2.36, 30.83], [-10.7, -0.04, 29.91], [-9.45, 1.15, 27.92], [-11.95, 1.15, 26.95], [-10.7, -0.06, 25.0], [-10.7, 2.35, 24.06], [-9.43, -1.32, 22.12], [-11.96, -1.23, 21.17], [-8.2, -0.05, 30.83], [-8.2, 2.37, 29.91], [-6.94, -1.26, 27.92], [-9.45, -1.26, 26.95], [-8.2, 2.36, 25.01], [-8.2, -0.05, 24.05], [-6.97, 1.23, 22.12], [-9.49, 1.08, 21.16]], "relaxed_positions_A": [[-9.74, 0.81, 7.57], [-11.13, 1.61, 9.86], [-8.35, 0.0, 12.11], [-9.73, 0.79, 14.35], [-11.14, 1.59, 16.63], [-11.08, -0.0, 18.97], [-6.96, 0.81, 7.57], [-8.35, 1.61, 9.86], [-5.57, 0.0, 12.11], [-6.95, 0.78, 14.37], [-8.36, 1.59, 16.64], [-8.33, -0.05, 19.0], [-8.35, -1.6, 7.57], [-9.74, -0.8, 9.86], [-6.96, 2.41, 12.11], [-8.35, 3.19, 14.35], [-9.73, -0.82, 16.62], [-9.79, 2.42, 18.96], [-4.17, 0.81, 7.57], [-5.56, 1.61, 9.86], [-2.78, 0.0, 12.11], [-4.17, 0.8, 14.34], [-5.55, 1.59, 16.62], [-5.58, -0.05, 18.97], [-5.56, 3.22, 7.57], [-6.96, -0.8, 9.86], [-4.17, 2.41, 12.11], [-5.56, 3.2, 14.35], [-6.96, -0.83, 16.62], [-6.95, 2.34, 18.92], [-1.39, 0.81, 7.57], [-2.78, 1.61, 9.86], [0.0, 0.0, 12.11], [-1.39, 0.78, 14.36], [-2.77, 1.59, 16.63], [-2.84, -0.01, 18.99], [-2.78, 3.22, 7.57], [-4.17, -0.8, 9.86], [-1.39, 2.41, 12.11], [-2.78, 3.2, 14.35], [-4.17, 4.01, 16.61], [-4.14, 2.41, 18.93], [-11.13, -1.6, 7.57], [-12.52, -0.8, 9.86], [-9.74, 2.41, 12.11], [-11.13, -1.62, 14.34], [-12.5, -0.83, 16.62], [-0.06, 4.73, 18.95], [-12.52, 0.81, 7.57], [-1.39, 4.02, 9.86], [-11.13, 0.0, 12.11], [-12.52, 0.78, 14.36], [-1.4, 3.98, 16.63], [-1.33, 2.31, 18.97], [-0.68, 2.36, 30.9], [-0.68, -0.04, 29.98], [-11.95, -1.26, 27.99], [-1.93, 1.15, 27.02], [-0.68, -0.05, 25.07], [-0.69, 2.36, 24.12], [-11.96, 1.17, 22.15], [-1.92, 3.59, 21.14], [-5.69, 2.36, 30.9], [-5.69, -0.04, 29.98], [-4.44, 1.15, 27.99], [-6.94, 1.15, 27.02], [-5.69, -0.05, 25.06], [-5.69, 2.36, 24.12], [-4.42, 3.51, 22.14], [-6.93, -1.18, 21.15], [-3.19, -0.05, 30.9], [-3.19, 2.37, 29.98], [-1.93, 3.56, 27.99], [-4.44, 3.56, 27.02], [-3.19, 2.36, 25.07], [-3.18, -0.05, 24.11], [-1.94, 1.18, 22.14], [-4.45, 1.1, 21.15], [-10.7, 2.36, 30.9], [-10.7, -0.04, 29.98], [-9.45, 1.15, 27.99], [-11.95, 1.15, 27.02], [-10.7, -0.05, 25.07], [-10.7, 2.35, 24.12], [-9.44, -1.31, 22.14], [-11.95, -1.24, 21.15], [-8.2, -0.05, 30.9], [-8.2, 2.37, 29.98], [-6.94, -1.26, 27.99], [-9.45, -1.26, 27.02], [-8.2, 2.36, 25.07], [-8.2, -0.05, 24.11], [-6.96, 1.22, 22.14], [-9.47, 1.09, 21.15]], "largest_force_eV_per_A": 0.024}, "notes_on_the_results": {"warnings": ["Alone, the slab of NbAs has rearranged, moving an atom of Nb by 2.1 Å. Its bare levels are that slab's, and the work is measured against it.", "The new slab is one more start, and not a search of the face's reconstructions, and the second joined cell is one more placing. A lower joined cell would have a higher work, and could have another line-up and dipole. The comparison with measurements had each search's own bare slabs and joined cell, so it doesn't test a work that is found this way."]}, "run_times": ["structure search with the learned potential PET-MAD and D3 (94 atoms): 102 s on 16 vCPUs (Intel Xeon).", "r²SCAN+rVV10 relaxation of a slab in our DFT code, 3 runs (40 to 94 atoms): 106 to 778 s each on 16 vCPUs (Intel Xeon).", "r²SCAN+rVV10 single point of a slab in our DFT code, 3 runs (40 to 94 atoms): 110 to 584 s each on 16 vCPUs (Intel Xeon).", "r²SCAN+rVV10 single point of a slab in our DFT code, 2 runs (94 atoms): 171 to 393 s each on 32 vCPUs (AMD EPYC).", "r²SCAN+rVV10 single point of a slab in our DFT code (54 atoms): 182 s on 16 vCPUs (AMD EPYC).", "r²SCAN+rVV10 single point of a slab in our DFT code, 2 runs (40 atoms): 86 to 91 s each on 8 vCPUs (AMD EPYC).", "r²SCAN+rVV10 relaxation of a slab in our DFT code (40 atoms): 82 s on 8 vCPUs (AMD EPYC).", "search of a film's placings with the learned potential PET-MAD and D3 (94 atoms): 49 s on 16 vCPUs (AMD EPYC).", "r²SCAN+rVV10 relaxation of a slab in our DFT code (94 atoms): 462 s on 16 vCPUs (Intel Xeon)."]}